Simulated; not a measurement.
{"material": "amorphous Ge₄₄Sb₂₀S₃₆", "nominal_atomic_percent": {"Ge": 44.0, "S": 36.0, "Sb": 20.0}, "how_its_cells_were_made": "A learned potential (a NEP) cooled 6 melts of about 100 atoms (starting temperature 1200 K) at 0.7 K/ps, under 0.3 GPa, and another, PET-MAD, annealed them. VASP, in r²SCAN+rVV10 without spin, then relaxed each glass's atoms and volume at 0 K. The melts were cooled under a load, which was chosen to bring six trial glasses near their measured densities. So fast a quench leaves more disorder than a real glass has, and the composition may really crystallise or unmix.", "cell": "Number 5 of 6. One cell's values scatter about the glass's.", "atoms_in_the_cell": {"Ge": 44, "S": 36, "Sb": 20}, "structure": {"method": "A learned potential's quench, last relaxed in r²SCAN+rVV10 by our DFT code.", "cubic_cell_side_angstrom": 13.657, "positions_angstrom": {"Ge": [[4.37, 4.57, 10.54], [13.55, 1.85, 7.45], [1.32, 10.62, 9.85], [9.53, 4.44, 2.53], [6.15, 9.11, 6.24], [12.39, 6.98, 8.89], [13.46, 6.16, 1.48], [12.5, 11.02, 2.5], [5.54, 11.17, 3.33], [11.24, 3.52, 10.08], [11.3, 4.03, 12.59], [11.72, 3.06, 2.7], [5.59, 13.06, 10.1], [10.5, 1.6, 5.63], [6.14, 12.11, 13.58], [2.52, 2.9, 1.69], [8.13, 2.88, 3.99], [1.46, 6.4, 4.58], [11.14, 0.92, 1.59], [1.91, 12.42, 2.23], [8.96, 10.16, 1.4], [9.53, 1.74, 9.56], [10.8, 11.25, 8.15], [7.13, 9.32, 10.34], [9.91, 2.02, 13.36], [3.57, 5.1, 1.95], [3.97, 8.43, 9.09], [1.01, 6.56, 7.97], [12.97, 0.03, 10.9], [10.57, 8.82, 8.79], [8.71, 5.77, 8.84], [1.34, 13.4, 7.51], [2.42, 2.3, 12.75], [6.56, 1.4, 11.47], [10.29, 8.7, 4.47], [0.17, 3.72, 1.53], [12.22, 11.19, 6.13], [5.96, 4.96, 2.46], [11.86, 7.85, 12.18], [0.95, 8.3, 0.87], [3.46, 5.86, 13.31], [8.07, 11.5, 3.35], [11.97, 12.44, 0.54], [9.73, 8.57, 11.08]], "S": [[11.93, 11.72, 10.02], [2.25, 4.56, 11.87], [9.04, 6.38, 11.06], [3.01, 7.01, 3.09], [5.9, 3.12, 3.78], [12.18, 8.96, 5.63], [7.43, 11.24, 11.77], [1.66, 7.83, 6.25], [11.75, 12.26, 4.22], [2.24, 7.18, 9.75], [10.92, 9.22, 2.29], [4.5, 10.28, 5.06], [13.08, 6.42, 10.95], [8.93, 7.8, 7.69], [13.22, 2.89, 13.17], [3.29, 10.44, 8.52], [4.31, 12.71, 12.07], [11.18, 5.07, 8.32], [8.86, 10.36, 5.13], [7.6, 2.91, 10.18], [1.52, 13.07, 9.74], [5.07, 7.41, 7.47], [13.27, 2.3, 9.74], [5.45, 5.66, 12.37], [2.07, 4.3, 5.12], [5.05, 8.68, 11.04], [1.0, 0.21, 3.77], [13.22, 9.44, 13.08], [4.48, 2.35, 11.39], [3.45, 13.36, 6.73], [0.74, 11.39, 6.59], [13.06, 6.42, 3.71], [12.12, 2.99, 4.92], [2.64, 7.93, 13.07], [11.67, 0.52, 7.18], [10.17, 0.61, 11.58]], "Sb": [[2.41, 11.01, 12.44], [4.81, 1.21, 8.15], [7.33, 1.75, 0.39], [4.45, 13.32, 2.22], [9.78, 11.0, 12.58], [6.75, 7.16, 3.86], [0.82, 13.17, 13.57], [1.23, 9.92, 3.06], [7.09, 0.3, 6.52], [8.6, 12.71, 8.67], [9.25, 0.43, 3.45], [7.68, 4.64, 0.44], [9.32, 6.14, 4.66], [1.75, 3.95, 7.49], [3.08, 1.5, 3.94], [8.39, 2.86, 6.65], [6.34, 10.98, 8.4], [11.03, 6.24, 0.46], [5.01, 9.84, 1.07], [7.31, 8.08, 1.15]]}}, "density": {"method": "The volume that VASP's r²SCAN+rVV10 gave after the learned potential's quench.", "known_error": "It was about 4% under the measured density in 32 chalcogenide glasses and films.", "g_per_cm3": 4.42}, "thermal_conductivity": {"method": "Calculated by the harmonic theory of Allen and Feldman, in r²SCAN+rVV10 without spin, by our plane-wave PAW DFT code. That relaxed the cell's atoms again at its volume, to 0.003 eV/Å, and found its force constants by perturbation theory, at 300 eV and Γ. They were interpolated to 4×4×4 wavevectors. The long-ranged forces of the Born charges are left out in this cell, where the filled and empty levels at that k-point, which may be a defect's, lie within 0.5 eV, and the levels there are smeared by 0.05 eV. A mode's diffusivity sums its couplings to the others by the heat flux, and we gave that sum's delta function a Gaussian's standard deviation of 0.5 meV, which is four spacings of the lower half of the modes. The modes have Bose–Einstein statistics, and the structure is frozen at every temperature. Anharmonicity, the long free paths of sound waves, any electrons' heat and a film's interfaces are left out.", "known_error": "It usually reads low, and it failed its check on changes. For about 35 chalcogenide glasses and films at room temperature, it gave a median of about 0.75 of the measured value, and 0.6 to 1.15 for eight in ten. Most bulk selenides read about 0.7, as did Ge₂Sb₂Te₅, the best-measured film, while one laboratory's films and two Te-rich glasses mostly read high. It followed the changes among bulk Ge–Ga–Se glasses, but among like tellurides it did worse than assuming none. Other temperatures are unchecked, and many such glasses soften or crystallise below 600 K.", "at_300_k_w_per_m_k": 0.205, "along_x_y_and_z_at_300_k_w_per_m_k": [0.213, 0.213, 0.187], "by_temperature_w_per_m_k": {"100 K": 0.177, "150 K": 0.192, "200 K": 0.199, "250 K": 0.203, "300 K": 0.205, "400 K": 0.207, "500 K": 0.208, "600 K": 0.208}}, "run_times": ["r²SCAN+rVV10 relaxation, perturbation theory and Allen–Feldman sums in our DFT code (100 atoms): 767 s on 16 vCPUs (AMD EPYC)."]}